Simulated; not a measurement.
{"material": "amorphous As₄₄Ge₂₆Te₂₁Se₉", "family": "selector and phase-change alloys", "design": {"base": "As", "second": "Ge", "second_percent": 26, "third": "Te", "third_percent": 21, "fourth": "Se", "fourth_percent": 9}, "nominal_atomic_percent": {"As": 44.0, "Ge": 26.0, "Se": 9.0, "Te": 21.0}, "method": "One cell of this glass, which learned potentials quenched from the melt and DFT then relaxed. One cell's values scatter about the glass's. The melts were cooled under a load, which was chosen to bring six trial glasses near their measured densities. So fast a quench leaves more disorder than a real glass has, and the composition may really crystallise or unmix. VASP then calculated the cells in r²SCAN+rVV10 at one k-point, without spin. A cell counts as relaxed if no force is over 0.15 eV/Å. A learned potential proposes how the ions follow a strain or a field, and directions in which it slides are pinned. That can leave one cell's modulus a fifth too high. The moduli are Voigt's averages, an upper bound. Neighbours are counted within 0.4 Å of the sum of their covalent radii but not across four-membered rings, and their means are over the atoms. The mean bond length averages each kind of bond's median. The formation energy is from the elements' crystals and molecules, whose runs had their own cutoff and k-meshes, with no correction. The electrons' responses are plain r²SCAN's. The spectrum is of independent electrons on a finer mesh, with the empty bands raised by HSE06's shift. Tauc's line is fitted where α is 100,000 to 400,000 per cm. The index is at 1550 nm, from that spectrum alone. The index leaves out the defects' absorption, below the Tauc gap or under 0.25 eV in r²SCAN. A nearly gapless cell's index can be a fifth from the others'.", "check_against_measurements": {"summary": "Against measurements on chalcogenide films and glasses, this method's mean error, and its root-mean-square error in a change, were: density 3% low and 4% (32 cases, and 1 with no value); Young's modulus 14% low and 20% (32 cases); index 7% high and 11% (18 cases); dielectric constant κ 4% high and 24% (8 cases, and 2 with no value); Tauc gap 22% low and 29% (27 cases). Over amorphous materials of all sorts, they were 1% high and 2% for 50 bond lengths, and 1% high and 13% for 53 coordination numbers. Between like materials the Tauc gap did no better than predicting no change. There were too few cases to judge dielectric constant κ. No formation energy or thermal conductivity was compared.", "properties": {"density": {"bar": "met", "least_change_taken_as_resolved": "10%"}, "Young's modulus": {"bar": "missed, with an error in a change of 20%, against a bar of 13% and 44% for predicting no change", "least_change_taken_as_resolved": "22%"}, "refractive index": {"bar": "missed, with an error in a change of 11%, against a bar of 3.5% and 22% for predicting no change", "least_change_taken_as_resolved": "13%"}, "mean bond length": {"bar": "missed, with an error in a change of 2.7% among films, against a bar of 2% and 22% for predicting no change", "least_change_taken_as_resolved": "4%"}, "mean coordination number": {"bar": "missed, with an error in a change of 13% (15% among films), against a bar of 10% and 69% for predicting no change", "least_change_taken_as_resolved": "17%"}}, "failed": {"Tauc gap, between like materials": "an error in a change of 29%, against a bar of 9% and 24% for predicting no change"}}, "atoms_in_the_cell": {"As": 44, "Ge": 26, "Se": 9, "Te": 21}, "density_g_per_cm3": 5.131, "youngs_modulus_gpa": 31.782, "mean_coordination": 2.96, "mean_bond_length_angstrom": 2.538, "formation_energy_ev_per_atom": 0.064, "refractive_index": 4.372, "tauc_gap_ev": 0.583, "bulk_modulus_gpa": 20.81, "shear_modulus_gpa": 12.759, "hse06_gap_between_levels_at_gamma_ev": 0.611, "failures": ["It gave no response to a field. Its gap in r²SCAN is under 0.25 eV, which is too narrow for a finite field."], "structure_from_the_learned_potential": {"cubic_cell_side_angstrom": 13.989, "positions_angstrom": {"As": [[11.244, 7.669, 1.465], [3.351, 12.688, 1.627], [12.593, 2.887, 4.319], [11.796, 5.2, 8.417], [9.958, 2.449, 6.452], [9.923, 5.13, 6.853], [8.609, 2.539, 0.179], [7.878, 8.623, 11.671], [1.144, 11.664, 8.411], [12.707, 6.166, 12.005], [8.383, 5.562, 8.727], [13.912, 12.636, 0.014], [10.424, 3.348, 11.333], [0.845, 8.932, 13.687], [10.494, 4.119, 13.681], [10.825, 12.356, 4.445], [10.435, 5.67, 10.53], [0.822, 1.865, 2.05], [4.355, 1.471, 3.727], [1.916, 0.882, 12.673], [13.253, 8.893, 9.214], [4.627, 5.011, 8.604], [8.951, 9.902, 13.477], [13.057, 0.115, 6.491], [6.824, 13.33, 0.224], [1.075, 2.625, 4.392], [13.796, 13.773, 2.964], [7.429, 8.344, 2.83], [12.447, 2.504, 6.736], [12.47, 5.597, 1.944], [1.045, 11.809, 2.059], [1.06, 0.231, 5.041], [8.041, 2.675, 11.762], [0.307, 0.029, 8.631], [6.648, 7.023, 4.747], [11.252, 10.164, 12.54], [6.598, 4.522, 7.246], [4.67, 13.007, 3.693], [9.323, 1.908, 8.734], [12.129, 2.426, 0.526], [11.996, 5.323, 4.343], [6.108, 4.906, 3.508], [6.913, 2.448, 8.627], [0.205, 6.883, 10.097]], "Ge": [[12.462, 8.179, 13.385], [8.683, 6.491, 12.764], [5.639, 9.882, 2.194], [4.666, 7.466, 8.657], [4.202, 7.443, 4.785], [4.872, 11.951, 13.694], [8.584, 7.994, 8.268], [2.451, 5.206, 7.112], [6.432, 2.38, 4.74], [1.808, 7.73, 11.719], [5.436, 0.368, 10.702], [6.144, 0.929, 6.817], [2.791, 0.979, 0.976], [0.116, 2.628, 13.026], [1.986, 3.817, 10.031], [11.883, 11.358, 0.628], [9.452, 0.135, 5.408], [8.324, 12.129, 12.597], [10.41, 0.853, 13.878], [4.382, 0.066, 8.355], [12.375, 7.434, 7.545], [7.566, 6.586, 1.062], [8.972, 13.352, 8.812], [6.756, 12.218, 2.532], [0.547, 5.042, 13.439], [11.386, 11.114, 6.496]], "Se": [[10.227, 12.952, 1.379], [13.709, 3.016, 10.696], [11.065, 12.09, 8.651], [0.818, 6.068, 1.602], [7.673, 12.948, 6.716], [2.636, 5.609, 12.431], [4.729, 2.194, 1.447], [9.724, 8.917, 10.127], [5.19, 9.605, 13.845]], "Te": [[3.938, 8.854, 10.729], [0.522, 10.983, 12.077], [0.02, 10.839, 6.132], [5.103, 5.78, 1.2], [7.129, 11.949, 10.218], [13.837, 6.805, 5.426], [12.427, 9.699, 2.679], [10.28, 8.541, 6.256], [6.754, 4.963, 11.759], [8.757, 4.951, 2.729], [3.714, 12.465, 11.472], [10.379, 13.546, 11.662], [3.24, 5.05, 4.461], [2.305, 1.669, 7.925], [6.392, 9.194, 7.666], [8.192, 0.977, 3.317], [3.713, 2.511, 11.726], [2.76, 8.028, 6.962], [3.52, 11.839, 7.288], [3.311, 9.269, 3.217], [8.753, 10.837, 3.76]]}}, "structure_relaxed_by_dft": {"cubic_cell_side_angstrom": 14.053, "positions_angstrom": {"As": [[11.34, 7.701, 1.385], [3.317, 12.757, 1.627], [12.64, 2.992, 4.341], [11.85, 5.376, 8.474], [10.203, 2.678, 6.559], [10.07, 5.233, 6.773], [8.675, 2.7, 0.134], [7.925, 8.73, 11.743], [0.893, 11.772, 8.396], [12.793, 6.205, 11.983], [8.393, 5.553, 8.592], [13.991, 12.708, 0.055], [10.383, 3.371, 11.209], [0.935, 9.02, 13.714], [10.559, 4.274, 13.572], [10.808, 12.572, 4.487], [10.19, 5.7, 10.34], [0.674, 1.709, 2.033], [4.104, 1.467, 3.818], [1.907, 0.962, 12.707], [13.286, 9.074, 9.369], [4.673, 4.597, 8.179], [9.043, 9.924, 13.593], [13.095, 0.306, 6.587], [6.85, 13.408, 0.288], [1.064, 2.613, 4.29], [13.823, 13.695, 3.066], [7.506, 8.369, 3.058], [12.689, 2.758, 6.787], [12.591, 5.649, 1.923], [1.057, 11.787, 2.085], [1.034, 0.244, 5.122], [8.036, 2.711, 11.76], [0.369, 0.206, 8.657], [6.607, 6.923, 4.85], [11.331, 10.258, 12.62], [6.593, 3.964, 6.722], [4.559, 13.06, 3.742], [9.424, 1.824, 8.764], [12.184, 2.598, 0.388], [12.096, 5.436, 4.335], [6.248, 4.848, 3.49], [7.033, 2.28, 8.542], [0.236, 7.013, 10.13]], "Ge": [[12.611, 8.233, 13.384], [8.679, 6.54, 12.775], [5.752, 9.946, 2.34], [4.829, 7.148, 8.623], [4.158, 7.392, 4.824], [4.933, 11.967, 13.825], [8.637, 8.025, 8.303], [2.392, 5.048, 6.944], [6.119, 1.983, 5.128], [1.914, 7.833, 11.71], [5.518, 0.309, 10.788], [6.134, 0.481, 7.073], [2.742, 0.992, 0.963], [0.146, 2.75, 12.998], [2.215, 4.054, 10.16], [11.909, 11.476, 0.651], [9.405, 0.148, 5.729], [8.409, 12.182, 12.738], [10.475, 0.967, 13.88], [4.263, 13.956, 8.554], [12.413, 7.627, 7.655], [7.591, 6.834, 1.069], [9.084, 13.296, 8.942], [6.724, 12.316, 2.582], [0.551, 5.152, 13.427], [11.38, 11.212, 6.48]], "Se": [[10.269, 13.16, 1.36], [13.961, 3.217, 10.656], [11.206, 12.057, 8.697], [0.864, 6.147, 1.534], [7.668, 12.665, 6.874], [2.686, 5.67, 12.456], [4.638, 2.261, 1.591], [9.782, 8.951, 10.174], [5.257, 9.623, 14.045]], "Te": [[4.191, 8.674, 10.738], [0.581, 11.108, 12.162], [14.002, 11.055, 6.023], [5.186, 5.764, 1.284], [7.21, 11.913, 10.36], [13.904, 6.863, 5.554], [12.308, 9.776, 2.688], [10.319, 8.643, 6.251], [6.749, 5.017, 11.696], [8.804, 5.065, 2.651], [3.808, 12.428, 11.586], [10.521, 13.589, 11.721], [3.07, 5.09, 4.285], [2.459, 1.71, 7.847], [6.394, 9.162, 7.78], [8.107, 1.164, 3.655], [3.813, 2.494, 11.791], [2.801, 7.867, 7.086], [3.361, 11.721, 7.529], [3.483, 9.548, 3.579], [8.811, 11.035, 3.684]]}}, "run_times": ["melt and quench on a learned NEP in LAMMPS, and an anneal on PET-MAD-S 1.6, 6 runs (100 atoms): 878 to 1,675 s each on 4 vCPUs (AMD EPYC, Intel Xeon).", "r²SCAN+rVV10 relaxation in VASP, 6 runs (100 atoms): 487 to 1,900 s each on 16 vCPUs (AMD EPYC, Intel Xeon).", "r²SCAN response to a field in VASP, 3 runs (100 atoms): 2,538 to 4,106 s each on 16 vCPUs (AMD EPYC).", "r²SCAN+rVV10 force constants in VASP, 3 runs (100 atoms): 570 to 620 s each on 16 vCPUs (AMD EPYC).", "r²SCAN+rVV10 elastic constants in VASP, 6 runs (100 atoms): 1,018 to 1,243 s each on 16 vCPUs (AMD EPYC, Intel Xeon).", "HSE06 levels in VASP, 4 runs (100 atoms): 140 to 220 s each on 16 vCPUs (AMD EPYC).", "r²SCAN optical spectrum in VASP, 4 runs (100 atoms): 461 to 1,044 s each on 16 vCPUs (AMD EPYC, Intel Xeon).", "r²SCAN response to a field in VASP, with no result: 136 s on 16 vCPUs (AMD EPYC)."]}